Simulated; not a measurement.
{"material": "amorphous Hf₆₅Zr₃₅ oxide", "family": "amorphous high-κ oxides", "design": {"base": "Hf", "second": "Zr", "second_percent": 35, "third": null, "third_percent": 0, "fourth": null, "fourth_percent": 0, "nitrogen": 0}, "nominal_atomic_percent": {"Hf": 21.67, "O": 66.67, "Zr": 11.67}, "method": "One cell of this glass, which learned potentials quenched from the melt and DFT then relaxed. One cell's values scatter about the glass's. Springs kept the hot anions from pairing. So fast a quench leaves more disorder than a real glass has, and the composition may really crystallise or unmix. VASP then calculated the cells in r²SCAN+rVV10 at one k-point, without spin. A cell counts as relaxed if no force is over 0.15 eV/Å. A learned potential proposes how the ions follow a strain or a field, and directions in which it slides are pinned. That can leave one cell's modulus a fifth too high. The moduli are Voigt's averages, an upper bound. Neighbours are counted within 1.32 times the cation's usual distance to its three nearest anions, and their means are over the cations. The mean bond length averages each kind of bond's median. The formation energy is from the elements' crystals and molecules, whose runs had their own cutoff and k-meshes, with no correction. The electrons' responses are plain r²SCAN's. The spectrum is of independent electrons on a finer mesh, with the empty bands raised by HSE06's shift. Tauc's line is fitted where α is 30,000 to 200,000 per cm, and no gap is given where it ends well below the cells' lowest transitions. The index is at 633 nm, from ε∞ in a finite field, with that spectrum's dispersion.", "check_against_measurements": {"summary": "Against measurements on dense films and bulk glasses of oxides and oxynitrides, this method's mean error, and its root-mean-square error in a change, were: density 1% low and 5% (45 cases); Young's modulus 18% low and 21% (29 cases); index 1% high and 3% (34 cases); dielectric constant κ 3% low and 37% (76 cases); Tauc gap 13% low and 23% (31 cases, and 1 with no value). Over amorphous materials of all sorts, they were 1% high and 2% for 50 bond lengths, and 1% high and 13% for 53 coordination numbers. No formation energy or thermal conductivity was compared.", "properties": {"density": {"bar": "met", "least_change_taken_as_resolved": "12%"}, "Young's modulus": {"bar": "missed, with an error in a change of 21% (23% among films), against a bar of 11% and 64% for predicting no change", "least_change_taken_as_resolved": "26%"}, "refractive index": {"bar": "missed, with an error in a change of 4.1% among films, against a bar of 3.5% and 19% for predicting no change", "least_change_taken_as_resolved": "7%"}, "dielectric constant κ": {"bar": "missed, with an error in a change of 37% (45% among films), against a bar of 15% and 90% for predicting no change", "least_change_taken_as_resolved": "57%"}, "Tauc gap": {"bar": "missed, with an error in a change of 23%, against a bar of 9% and 39% for predicting no change", "least_change_taken_as_resolved": "26%"}, "mean bond length": {"bar": "missed, with an error in a change of 2.7% among films, against a bar of 2% and 22% for predicting no change", "least_change_taken_as_resolved": "4%"}, "mean coordination number": {"bar": "missed, with an error in a change of 13% (15% among films), against a bar of 10% and 69% for predicting no change", "least_change_taken_as_resolved": "17%"}}}, "known_limit": "In the comparison with measurements, five of nine films with much La or Zr had a calculated κ of 1.6 to 1.8 times the measured one, though two of LaLuO₃ had a third too little. So a rise in κ that comes from adding either may not be real.", "atoms_in_the_cell": {"Hf": 22, "O": 68, "Zr": 12}, "density_g_per_cm3": 7.742, "youngs_modulus_gpa": 132.734, "mean_coordination": 6.265, "mean_bond_length_angstrom": 2.097, "formation_energy_ev_per_atom": -3.679, "bulk_modulus_gpa": 115.979, "shear_modulus_gpa": 50.691, "failures": [], "structure_from_the_learned_potential": {"cubic_cell_side_angstrom": 10.969, "positions_angstrom": {"Hf": [[10.095, 1.774, 1.918], [8.729, 10.104, 7.734], [7.335, 1.22, 5.179], [1.905, 4.15, 10.336], [5.644, 0.874, 7.724], [4.328, 9.058, 1.431], [1.488, 1.595, 4.908], [9.226, 6.692, 6.37], [7.329, 3.897, 7.47], [6.533, 9.788, 10.128], [10.047, 4.933, 0.644], [4.257, 3.836, 5.792], [7.128, 3.715, 2.186], [7.59, 6.255, 9.875], [10.737, 3.913, 7.759], [0.718, 9.872, 2.387], [9.185, 8.02, 1.122], [6.217, 0.621, 2.184], [4.968, 2.798, 10.371], [2.177, 3.957, 2.772], [4.871, 9.085, 6.482], [2.999, 0.965, 1.449]], "O": [[6.322, 9.852, 1.184], [6.408, 2.246, 3.452], [7.696, 1.871, 1.069], [6.099, 2.598, 6.271], [1.366, 0.402, 6.607], [0.669, 3.702, 1.053], [5.752, 10.895, 5.932], [7.182, 10.703, 3.742], [10.9, 5.886, 7.313], [7.564, 8.091, 10.689], [2.716, 1.991, 3.127], [2.75, 5.077, 1.189], [2.474, 9.952, 1.213], [0.86, 0.782, 1.335], [9.009, 4.388, 6.347], [4.296, 2.24, 8.433], [9.267, 3.749, 2.307], [10.411, 10.929, 8.354], [4.385, 10.745, 2.617], [8.791, 2.363, 4.586], [0.014, 4.83, 9.761], [1.984, 0.051, 9.58], [0.345, 2.556, 3.451], [5.626, 6.335, 9.901], [8.0, 7.926, 5.246], [9.101, 3.203, 8.636], [10.418, 6.452, 1.809], [1.132, 10.703, 4.176], [6.586, 9.651, 8.064], [3.184, 9.164, 5.515], [9.492, 8.219, 7.825], [4.908, 1.611, 1.011], [4.176, 7.922, 8.077], [3.917, 4.527, 9.855], [9.739, 0.115, 2.888], [3.734, 4.359, 3.98], [6.152, 0.917, 9.786], [8.024, 4.96, 0.41], [0.327, 3.022, 5.986], [8.397, 10.626, 9.823], [7.715, 1.212, 7.609], [0.97, 5.029, 3.884], [10.178, 8.578, 2.967], [3.119, 2.179, 6.001], [1.399, 2.957, 8.636], [9.991, 1.611, 10.79], [7.785, 8.142, 2.611], [3.475, 7.658, 0.091], [4.517, 9.794, 10.449], [5.571, 4.926, 7.129], [3.038, 4.971, 6.82], [7.93, 5.905, 7.96], [2.881, 2.418, 10.917], [1.549, 8.459, 7.764], [5.556, 4.171, 0.979], [5.132, 7.258, 2.162], [2.116, 6.142, 9.262], [6.877, 5.135, 3.55], [10.881, 8.027, 5.425], [8.813, 10.645, 5.778], [9.664, 6.799, 10.41], [1.733, 8.188, 3.028], [0.919, 8.702, 10.119], [3.924, 10.616, 7.872], [9.598, 5.937, 4.481], [10.212, 9.631, 0.736], [5.399, 7.608, 5.278], [6.718, 3.398, 9.361]], "Zr": [[6.54, 7.048, 3.797], [4.477, 5.979, 0.639], [1.366, 9.389, 6.01], [8.177, 1.755, 9.822], [2.5, 1.296, 8.035], [0.355, 6.954, 3.695], [0.045, 10.779, 10.208], [10.021, 3.917, 4.508], [8.749, 9.498, 4.087], [0.333, 7.108, 8.981], [4.033, 5.895, 8.244], [2.864, 9.018, 9.431]]}}, "structure_relaxed_by_dft": {"cubic_cell_side_angstrom": 10.943, "positions_angstrom": {"Hf": [[10.069, 1.769, 1.93], [8.707, 10.087, 7.721], [7.328, 1.202, 5.163], [1.902, 4.145, 10.308], [5.63, 0.887, 7.701], [4.321, 9.027, 1.432], [1.499, 1.59, 4.896], [9.19, 6.684, 6.356], [7.319, 3.88, 7.447], [6.515, 9.779, 10.107], [10.017, 4.914, 0.633], [4.264, 3.818, 5.777], [7.109, 3.694, 2.192], [7.575, 6.242, 9.843], [10.723, 3.91, 7.732], [0.716, 9.846, 2.384], [9.155, 7.993, 1.117], [6.199, 0.607, 2.198], [4.958, 2.784, 10.352], [2.158, 3.932, 2.749], [4.866, 9.072, 6.472], [2.992, 0.947, 1.427]], "O": [[6.317, 9.816, 1.186], [6.371, 2.229, 3.458], [7.672, 1.862, 1.09], [6.088, 2.588, 6.254], [1.357, 0.406, 6.596], [0.667, 3.691, 1.046], [5.752, 10.872, 5.912], [7.184, 10.655, 3.738], [10.876, 5.882, 7.275], [7.549, 8.083, 10.648], [2.712, 1.973, 3.102], [2.742, 5.064, 1.181], [2.459, 9.906, 1.21], [0.853, 0.775, 1.328], [8.995, 4.363, 6.327], [4.288, 2.262, 8.404], [9.247, 3.751, 2.294], [10.385, 10.925, 8.336], [4.369, 10.707, 2.617], [8.777, 2.346, 4.517], [0.016, 4.828, 9.723], [1.989, 0.058, 9.574], [0.36, 2.548, 3.433], [5.616, 6.313, 9.867], [7.942, 7.904, 5.259], [9.089, 3.207, 8.626], [10.423, 6.436, 1.783], [1.105, 10.682, 4.169], [6.572, 9.635, 8.041], [3.181, 9.191, 5.514], [9.467, 8.204, 7.822], [4.901, 1.58, 1.001], [4.165, 7.911, 8.058], [3.914, 4.519, 9.837], [9.724, 0.09, 2.879], [3.705, 4.335, 3.972], [6.134, 0.933, 9.757], [7.984, 4.966, 0.431], [0.337, 3.009, 5.966], [8.371, 10.621, 9.797], [7.704, 1.234, 7.584], [0.956, 5.007, 3.867], [10.16, 8.541, 2.935], [3.133, 2.155, 5.983], [1.402, 2.957, 8.612], [9.963, 1.627, 10.779], [7.773, 8.103, 2.618], [3.478, 7.639, 0.094], [4.506, 9.782, 10.432], [5.57, 4.922, 7.091], [3.028, 4.932, 6.808], [7.909, 5.895, 7.926], [2.88, 2.413, 10.886], [1.534, 8.435, 7.733], [5.54, 4.144, 0.988], [5.119, 7.229, 2.164], [2.119, 6.135, 9.238], [6.863, 5.106, 3.568], [10.779, 8.055, 5.395], [8.801, 10.623, 5.774], [9.626, 6.768, 10.382], [1.742, 8.185, 3.094], [0.916, 8.682, 10.093], [3.928, 10.606, 7.858], [9.565, 5.931, 4.467], [10.178, 9.603, 0.721], [5.346, 7.579, 5.266], [6.706, 3.411, 9.341]], "Zr": [[6.508, 7.021, 3.799], [4.472, 5.954, 0.639], [1.344, 9.377, 5.98], [8.16, 1.769, 9.804], [2.502, 1.298, 8.017], [0.347, 6.929, 3.685], [0.049, 10.764, 10.196], [10.0, 3.907, 4.49], [8.755, 9.448, 4.094], [0.324, 7.096, 8.95], [4.032, 5.879, 8.221], [2.859, 8.998, 9.409]]}}, "run_times": ["melt and quench on the learned potential PET-MAD-S 1.6 (with VASP's single points, to correct its pressure), 4 runs (99 to 102 atoms): 3,514 to 11,478 s each on 4 vCPUs (AMD EPYC, Intel Xeon).", "r²SCAN+rVV10 relaxation in VASP, 6 runs (99 to 102 atoms): 287 to 1,282 s each on 16 vCPUs (AMD EPYC, Intel Xeon).", "r²SCAN response to a field in VASP, 4 runs (99 to 102 atoms): 1,493 to 4,545 s each on 16 vCPUs (AMD EPYC).", "r²SCAN+rVV10 force constants in VASP, 4 runs (99 to 102 atoms): 484 to 975 s each on 16 vCPUs (AMD EPYC).", "r²SCAN+rVV10 elastic constants in VASP, 6 runs (99 to 102 atoms): 847 to 1,384 s each on 16 vCPUs (AMD EPYC, Intel Xeon).", "HSE06 levels in VASP, 4 runs (99 to 102 atoms): 182 to 321 s each on 16 vCPUs (AMD EPYC, Intel Xeon).", "r²SCAN optical spectrum in VASP, 4 runs (99 to 102 atoms): 515 to 1,828 s each on 16 vCPUs (AMD EPYC, Intel Xeon).", "melt and quench on the learned potential PET-MAD-S 1.6, 2 runs (102 atoms): 6,699 to 7,429 s each on 4 vCPUs (AMD EPYC)."]}